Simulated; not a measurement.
{"formula": "HgC4N3H5Cl2", "space_group": "P2_1/m", "property": "phonon spectrum", "method": {"name": "harmonic phonons by finite displacements in r²SCAN+rVV10", "program": "The DFT code for the forces and phonopy 4.13 for the interpolation, with our own scripts for the force constants and sums", "known_error": "In our tests of r²SCAN on insulators without moments, the highest optical frequency at Γ, without any longitudinal shift, was typically 1.3% from the measured one (91 crystals) and the entropy at 298 K 1.2% (62), with nine in ten within about 6 and 4%, but one soft polar mode was 30% too low."}, "notes": ["The force constants are from frozen waves at 8 distinct wavevectors, on a superlattice that is at least 7 Å across.", "The LO–TO splitting is from Born charges and ε∞ found by perturbation theory with r²SCAN.", "The optical frequencies at Γ are without the shift of the longitudinal modes.", "The sums over the modes are given whether or not the crystal survives to each temperature, and leave out anharmonicity and thermal expansion.", "An instability between the calculated wavevectors could be missed, as could a weak one to a uniform strain.", "The Debye temperature is that of a Debye spectrum with the same mean frequency, and can lie far from the usual one, which rests on the sound waves.", "The dispersion's lines are in the reciprocal axes of the conventional cell, and run from Γ up to the wave that doubles the primitive cell. A point with * is interpolated, which is least sure for the lowest branches, and can make a real mode imaginary. At ζ = 0 the longitudinal modes have their shift for that direction. On a superlattice under 10 Å across, a low mode with * can be off by half or more, as one was in our test of HfVGe. Here the interpolation may well make the lowest modes too soft.", "A negative frequency is an imaginary one.", "Wavevectors q are in the reciprocal axes of the conventional cell.", "The values leave out spin–orbit coupling.", "The remaining notes are on the crystal's structure and ground state.", "The gap in r²SCAN+rVV10 is typically 20 to 30% too narrow, by our tests."], "caution": "Some of these results are doubtful; see the notes after them.", "structure": {"cell": {"a": 3.756, "b": 13.801, "c": 7.025, "beta": 96.64}, "sites": [["Hg", "2a", 0, 0, 0], ["C", "2e", 0.0674, 0.25, 0.083], ["C", "2e", 0.8635, 0.25, 0.4391], ["C", "4f", 0.0861, 0.6646, 0.6581], ["N", "2e", 0.1791, 0.25, 0.9094], ["N", "4f", 0.012, 0.1636, 0.1656], ["H", "2e", 0.7842, 0.25, 0.582], ["H", "4f", 0.128, 0.5946, 0.5943], ["H", "4f", 0.2663, 0.1872, 0.8559], ["Cl", "4f", 0.4781, 0.555, 0.2532]], "relaxed_in": "r²SCAN+rVV10", "starting_structure": "a measured one from the Crystallography Open Database"}, "values": {"has_imaginary_modes": null, "highest_frequency_cm-1": 3533, "optical_frequencies_at_gamma_cm-1": [18, 38, 55, 58, 63, 71, 72, 73, 81, 87, 90, 100, 102, 105, 110, 114, 115, 121, 142, 160, 171, 188, 202, 202, 206, 218, 219, 247, 250, 413, 414, 472, 479, 518, 518, 533, 534, 610, 611, 611, 612, 665, 667, 797, 798, 820, 820, 887, 889, 1002, 1002, 1008, 1008, 1016, 1017, 1053, 1057, 1108, 1110, 1136, 1137, 1289, 1290, 1325, 1329, 1384, 1385, 1468, 1468, 1512, 1513, 1585, 1594, 1617, 1619, 1660, 1661, 3169, 3170, 3171, 3172, 3218, 3218, 3410, 3414, 3519, 3528], "highest_longitudinal_frequency_at_gamma_cm-1": 3533, "frequencies_at_zone_boundary_cm-1": {"q = (0, 1/2, 0)": [12, 12, 22, 22, 39, 39, 57, 57, 76, 76, 86, 86, 95, 95, 101, 101, 105, 105, 116, 116, 132, 132, 166, 166, 194, 194, 206, 206, 218, 218, 250, 250, 413, 413, 479, 479, 518, 518, 533, 533, 610, 610, 612, 612, 667, 667, 798, 798, 820, 820, 888, 888, 1002, 1002, 1008, 1008, 1017, 1017, 1056, 1056, 1109, 1109, 1137, 1137, 1290, 1290, 1327, 1327, 1384, 1384, 1468, 1468, 1512, 1512, 1594, 1594, 1618, 1618, 1660, 1660, 3170, 3170, 3172, 3172, 3217, 3217, 3412, 3412, 3531, 3531], "q = (0, 0, 1/2)": [20, 24, 26, 39, 39, 45, 59, 64, 72, 72, 74, 76, 85, 91, 95, 96, 104, 105, 108, 122, 122, 141, 158, 167, 188, 204, 204, 217, 217, 225, 251, 255, 413, 414, 473, 479, 520, 520, 556, 560, 605, 606, 611, 611, 665, 667, 796, 796, 819, 819, 889, 890, 1002, 1003, 1008, 1009, 1014, 1015, 1047, 1048, 1108, 1109, 1146, 1153, 1288, 1288, 1323, 1329, 1384, 1391, 1466, 1467, 1517, 1520, 1586, 1590, 1617, 1619, 1670, 1674, 3169, 3170, 3171, 3172, 3218, 3218, 3410, 3415, 3520, 3524], "q = (0, 1/2, 1/2)": [23, 23, 38, 38, 42, 42, 52, 52, 72, 72, 85, 85, 87, 87, 96, 96, 104, 104, 114, 114, 130, 130, 162, 162, 196, 196, 211, 211, 222, 222, 253, 253, 414, 414, 477, 477, 520, 520, 558, 558, 606, 606, 611, 611, 666, 666, 796, 796, 819, 819, 889, 889, 1003, 1003, 1008, 1008, 1014, 1014, 1048, 1048, 1108, 1108, 1150, 1150, 1288, 1288, 1327, 1327, 1387, 1387, 1466, 1466, 1518, 1518, 1588, 1588, 1618, 1618, 1672, 1672, 3170, 3170, 3172, 3172, 3218, 3218, 3412, 3412, 3524, 3524], "q = (1/2, 0, 1/2)": [33, 41, 44, 52, 62, 63, 70, 71, 74, 87, 97, 100, 105, 110, 116, 121, 126, 134, 137, 142, 146, 157, 162, 164, 185, 197, 209, 211, 229, 233, 259, 262, 420, 420, 472, 473, 524, 525, 570, 570, 602, 602, 635, 636, 664, 665, 801, 801, 824, 824, 888, 888, 1005, 1005, 1011, 1011, 1015, 1015, 1050, 1051, 1105, 1106, 1142, 1143, 1284, 1284, 1323, 1324, 1385, 1385, 1465, 1466, 1517, 1517, 1581, 1581, 1614, 1614, 1656, 1658, 3169, 3170, 3171, 3171, 3218, 3218, 3407, 3408, 3518, 3518], "q = (1/2, 0, 0)": [34, 37, 44, 52, 65, 69, 69, 76, 87, 92, 95, 99, 99, 105, 117, 117, 117, 129, 134, 146, 149, 149, 158, 164, 190, 198, 202, 204, 226, 234, 262, 263, 420, 423, 472, 473, 524, 525, 556, 558, 609, 609, 635, 636, 665, 665, 802, 802, 827, 827, 888, 889, 1004, 1004, 1011, 1011, 1015, 1016, 1051, 1052, 1105, 1106, 1140, 1140, 1284, 1285, 1324, 1324, 1385, 1386, 1465, 1466, 1513, 1513, 1580, 1581, 1614, 1614, 1653, 1654, 3169, 3170, 3171, 3172, 3218, 3218, 3409, 3409, 3517, 3519], "q = (1/2, 1/2, 0)": [39, 39, 44, 44, 66, 66, 75, 75, 87, 87, 101, 101, 106, 106, 117, 117, 121, 121, 132, 132, 152, 152, 162, 162, 192, 192, 205, 205, 230, 230, 262, 262, 422, 422, 472, 472, 525, 525, 557, 557, 609, 609, 635, 635, 665, 665, 802, 802, 827, 827, 888, 888, 1004, 1004, 1011, 1011, 1015, 1015, 1052, 1052, 1106, 1106, 1140, 1140, 1285, 1285, 1324, 1324, 1385, 1385, 1465, 1465, 1513, 1513, 1581, 1581, 1614, 1614, 1653, 1653, 3169, 3169, 3171, 3171, 3218, 3218, 3409, 3409, 3518, 3518], "q = (1/2, 1/2, 1/2)": [41, 41, 44, 44, 62, 62, 74, 74, 79, 79, 103, 103, 108, 108, 115, 115, 130, 130, 139, 139, 152, 152, 161, 161, 192, 192, 211, 211, 231, 231, 260, 260, 420, 420, 472, 472, 525, 525, 569, 569, 602, 602, 635, 635, 665, 665, 801, 801, 824, 824, 888, 888, 1005, 1005, 1011, 1011, 1015, 1015, 1051, 1051, 1105, 1105, 1142, 1142, 1284, 1284, 1324, 1324, 1385, 1385, 1466, 1466, 1517, 1517, 1581, 1581, 1614, 1614, 1657, 1657, 3169, 3169, 3171, 3171, 3218, 3218, 3408, 3408, 3518, 3518]}, "dispersion_cm-1": {"(ζ, 0, 0)": {"ζ = 0": [0, 0, 0, 18, 38, 58, 60, 66, 71, 72, 73, 81, 87, 90, 100, 104, 105, 114, 115, 121, 133, 142, 160, 171, 188, 202, 202, 213, 218, 219, 247, 259, 413, 414, 472, 479, 518, 519, 533, 549, 610, 611, 611, 612, 665, 667, 798, 800, 820, 821, 887, 889, 1002, 1002, 1008, 1008, 1017, 1017, 1053, 1057, 1108, 1110, 1136, 1137, 1289, 1290, 1325, 1329, 1384, 1386, 1468, 1468, 1512, 1515, 1585, 1594, 1617, 1619, 1660, 1664, 3169, 3170, 3171, 3171, 3218, 3218, 3410, 3420, 3519, 3528], "ζ = 1/4*": [-17, 25, 31, 48, 53, 55, 71, 74, 76, 77, 85, 96, 99, 102, 115, 115, 120, 129, 130, 133, 134, 149, 154, 162, 187, 200, 202, 209, 219, 221, 257, 260, 417, 418, 472, 475, 522, 522, 546, 554, 610, 610, 624, 624, 665, 666, 800, 801, 824, 824, 888, 889, 1003, 1003, 1010, 1010, 1015, 1016, 1052, 1054, 1107, 1108, 1138, 1139, 1287, 1287, 1324, 1327, 1384, 1386, 1466, 1467, 1512, 1515, 1583, 1586, 1615, 1617, 1657, 1659, 3169, 3170, 3171, 3172, 3218, 3218, 3410, 3414, 3518, 3521], "ζ = 1/2": [34, 37, 44, 52, 65, 69, 69, 76, 87, 92, 95, 99, 99, 105, 117, 117, 117, 129, 134, 146, 149, 149, 158, 164, 190, 198, 202, 204, 226, 234, 262, 263, 420, 423, 472, 473, 524, 525, 556, 558, 609, 609, 635, 636, 665, 665, 802, 802, 827, 827, 888, 889, 1004, 1004, 1011, 1011, 1015, 1016, 1051, 1052, 1105, 1106, 1140, 1140, 1284, 1285, 1324, 1324, 1385, 1386, 1465, 1466, 1513, 1513, 1580, 1581, 1614, 1614, 1653, 1654, 3169, 3170, 3171, 3172, 3218, 3218, 3409, 3409, 3517, 3519]}, "(0, ζ, 0)": {"ζ = 0": [0, 0, 0, 18, 38, 55, 58, 63, 71, 73, 81, 87, 90, 99, 100, 102, 110, 110, 114, 115, 121, 142, 160, 171, 188, 202, 203, 207, 218, 219, 249, 250, 413, 414, 479, 479, 518, 518, 533, 534, 610, 611, 612, 612, 667, 667, 797, 798, 820, 820, 887, 889, 1001, 1002, 1008, 1008, 1016, 1017, 1056, 1057, 1108, 1110, 1136, 1138, 1290, 1290, 1325, 1329, 1384, 1385, 1468, 1468, 1512, 1513, 1594, 1594, 1617, 1619, 1660, 1661, 3169, 3170, 3171, 3172, 3218, 3218, 3410, 3414, 3528, 3533], "ζ = 1/4*": [7, 11, 16, 20, 33, 53, 58, 58, 73, 75, 81, 89, 90, 99, 100, 100, 106, 108, 115, 116, 125, 139, 162, 170, 190, 199, 205, 207, 218, 219, 249, 250, 413, 414, 479, 479, 518, 518, 533, 533, 610, 611, 611, 612, 667, 667, 797, 798, 820, 820, 888, 889, 1002, 1002, 1008, 1008, 1017, 1017, 1056, 1056, 1108, 1110, 1137, 1137, 1290, 1290, 1325, 1329, 1384, 1385, 1468, 1468, 1512, 1513, 1594, 1594, 1617, 1618, 1660, 1661, 3169, 3170, 3171, 3172, 3218, 3218, 3410, 3414, 3529, 3532], "ζ = 1/2": [12, 12, 22, 22, 39, 39, 57, 57, 76, 76, 86, 86, 95, 95, 101, 101, 105, 105, 116, 116, 132, 132, 166, 166, 194, 194, 206, 206, 218, 218, 250, 250, 413, 413, 479, 479, 518, 518, 533, 533, 610, 610, 612, 612, 667, 667, 798, 798, 820, 820, 888, 888, 1002, 1002, 1008, 1008, 1017, 1017, 1056, 1056, 1109, 1109, 1137, 1137, 1290, 1290, 1327, 1327, 1384, 1384, 1468, 1468, 1512, 1512, 1594, 1594, 1618, 1618, 1660, 1660, 3170, 3170, 3172, 3172, 3217, 3217, 3412, 3412, 3531, 3531]}, "(0, 0, ζ)": {"ζ = 0": [0, 0, 0, 18, 38, 57, 58, 64, 71, 72, 73, 81, 87, 90, 100, 103, 105, 112, 114, 115, 121, 142, 164, 171, 188, 202, 202, 208, 218, 219, 247, 255, 413, 414, 472, 479, 518, 520, 533, 552, 610, 611, 612, 612, 665, 667, 797, 798, 820, 820, 887, 889, 1001, 1002, 1008, 1008, 1016, 1017, 1053, 1057, 1108, 1110, 1136, 1137, 1289, 1290, 1325, 1329, 1384, 1391, 1468, 1468, 1512, 1520, 1585, 1594, 1617, 1622, 1660, 1671, 3169, 3170, 3171, 3171, 3218, 3218, 3410, 3418, 3519, 3528], "ζ = 1/4*": [10, 17, 22, 31, 38, 49, 59, 62, 72, 73, 74, 82, 87, 89, 93, 102, 106, 107, 110, 118, 122, 140, 160, 169, 188, 203, 205, 213, 218, 221, 249, 255, 413, 414, 473, 479, 519, 521, 544, 556, 608, 609, 611, 612, 665, 667, 797, 797, 819, 820, 888, 889, 1002, 1003, 1008, 1009, 1015, 1016, 1050, 1052, 1108, 1110, 1141, 1145, 1288, 1289, 1324, 1329, 1384, 1391, 1467, 1467, 1514, 1520, 1586, 1592, 1617, 1620, 1665, 1673, 3169, 3170, 3171, 3172, 3218, 3218, 3410, 3417, 3520, 3526], "ζ = 1/2": [20, 24, 26, 39, 39, 45, 59, 64, 72, 72, 74, 76, 85, 91, 95, 96, 104, 105, 108, 122, 122, 141, 158, 167, 188, 204, 204, 217, 217, 225, 251, 255, 413, 414, 473, 479, 520, 520, 556, 560, 605, 606, 611, 611, 665, 667, 796, 796, 819, 819, 889, 890, 1002, 1003, 1008, 1009, 1014, 1015, 1047, 1048, 1108, 1109, 1146, 1153, 1288, 1288, 1323, 1329, 1384, 1391, 1466, 1467, 1517, 1520, 1586, 1590, 1617, 1619, 1670, 1674, 3169, 3170, 3171, 3172, 3218, 3218, 3410, 3415, 3520, 3524]}}, "density_of_states": {"bin_width_cm-1": 200, "percent_of_modes": [29, 7, 9, 8, 6, 13, 7, 7, 4, 0, 0, 0, 0, 0, 0, 4, 2, 4]}, "mean_frequency_cm-1": 956, "mean_frequency_by_element_cm-1": {"Hg": 65, "C": 876, "N": 688, "H": 1681, "Cl": 151}, "debye_temperature_of_the_mean_frequency_K": 1834, "widest_gap_cm-1": 1494, "branch_groups": [{"branches": 24, "range_cm-1": [0, 171], "kinetic_energy_percent": {"Cl": 34, "Hg": 23, "C": 21, "N": 18}}, {"branches": 6, "range_cm-1": [184, 234], "kinetic_energy_percent": {"Cl": 37, "N": 35, "C": 21}}, {"branches": 2, "range_cm-1": [247, 263], "kinetic_energy_percent": {"Cl": 78, "Hg": 18}}, {"branches": 2, "range_cm-1": [413, 423], "kinetic_energy_percent": {"N": 54, "C": 29, "H": 17}}, {"branches": 2, "range_cm-1": [472, 479], "kinetic_energy_percent": {"N": 52, "H": 29, "C": 18}}, {"branches": 2, "range_cm-1": [518, 525], "kinetic_energy_percent": {"C": 58, "H": 33}}, {"branches": 2, "range_cm-1": [533, 570], "kinetic_energy_percent": {"H": 81, "N": 13}}, {"branches": 4, "range_cm-1": [602, 636], "kinetic_energy_percent": {"H": 56, "C": 24, "N": 20}}, {"branches": 2, "range_cm-1": [664, 667], "kinetic_energy_percent": {"C": 50, "N": 44}}, {"branches": 2, "range_cm-1": [796, 802], "kinetic_energy_percent": {"C": 68, "N": 28}}, {"branches": 2, "range_cm-1": [819, 827], "kinetic_energy_percent": {"H": 80, "C": 17}}, {"branches": 2, "range_cm-1": [887, 890], "kinetic_energy_percent": {"N": 51, "C": 38, "H": 11}}, {"branches": 6, "range_cm-1": [1001, 1017], "kinetic_energy_percent": {"H": 48, "C": 32, "N": 20}}, {"branches": 2, "range_cm-1": [1047, 1057], "kinetic_energy_percent": {"H": 59, "N": 22, "C": 19}}, {"branches": 2, "range_cm-1": [1105, 1110], "kinetic_energy_percent": {"C": 54, "H": 37}}, {"branches": 2, "range_cm-1": [1136, 1153], "kinetic_energy_percent": {"H": 81, "N": 13}}, {"branches": 2, "range_cm-1": [1284, 1290], "kinetic_energy_percent": {"C": 48, "N": 43}}, {"branches": 2, "range_cm-1": [1323, 1330], "kinetic_energy_percent": {"H": 64, "C": 28}}, {"branches": 2, "range_cm-1": [1384, 1391], "kinetic_energy_percent": {"H": 47, "N": 35, "C": 17}}, {"branches": 2, "range_cm-1": [1465, 1468], "kinetic_energy_percent": {"C": 47, "H": 42, "N": 11}}, {"branches": 2, "range_cm-1": [1512, 1521], "kinetic_energy_percent": {"C": 61, "H": 27, "N": 11}}, {"branches": 2, "range_cm-1": [1580, 1594], "kinetic_energy_percent": {"C": 79, "N": 11, "H": 10}}, {"branches": 2, "range_cm-1": [1614, 1622], "kinetic_energy_percent": {"C": 59, "H": 21, "N": 20}}, {"branches": 2, "range_cm-1": [1653, 1675], "kinetic_energy_percent": {"H": 63, "N": 22, "C": 16}}, {"branches": 4, "range_cm-1": [3169, 3172], "kinetic_energy_percent": {"H": 92}}, {"branches": 2, "range_cm-1": [3217, 3218], "kinetic_energy_percent": {"H": 91}}, {"branches": 2, "range_cm-1": [3407, 3424], "kinetic_energy_percent": {"H": 96}}, {"branches": 2, "range_cm-1": [3517, 3533], "kinetic_energy_percent": {"H": 90}}], "zero_point_energy_meV_per_atom": 177.8, "vibrational_free_energy_meV_per_atom": {"50 K": 177, "100 K": 175, "200 K": 165, "298 K": 150, "600 K": 82, "1000 K": -50}, "vibrational_entropy_J_per_K_mol_atoms": {"50 K": 2.8, "100 K": 6.6, "200 K": 12.2, "298 K": 16.5, "600 K": 26.7, "1000 K": 36.3}, "isochoric_heat_capacity_J_per_K_mol_atoms": {"50 K": 4.0, "100 K": 6.8, "200 K": 9.7, "298 K": 12.0, "600 K": 17.1, "1000 K": 20.4}, "isochoric_specific_heat_at_298_K_J_per_g_K": 0.491, "mean_on_site_force_constant_N_per_m": {"Hg": 92, "C": 828, "N": 694, "H": 244, "Cl": 57}, "rms_displacement_along_one_axis_at_298_K_Å": null, "rms_displacement_along_one_axis_at_0_K_Å": null, "rms_displacement_by_axis_at_298_K_Å": null}, "ground_state": {"method": "r²SCAN+rVV10", "program": "dft", "energy_above_hull_meV_per_atom": 184, "magnetic_order": "none"}, "notes_on_the_results": {"notes": ["No mode is imaginary at the wavevectors that were calculated. Between them the interpolation dips to 22i cm⁻¹ in a few modes, which is probably its own error. Calculated directly at q = (1/5, 0, 0), where it gave 21i, the lowest mode is 16 cm⁻¹.", "The mode of 12 cm⁻¹ at q = (0, 1/2, 0) is within the calculation's noise of zero, and so might be imaginary.", "The zone's boundary is listed only where a wave doubles the cell. The softest mode there has 62% of its kinetic energy on Hg and 21% on Cl.", "The displacements are unsettled and may be far off, and the sums at 50 to 200 K are less sure than the rest, since they rest on the longest waves, which the interpolation makes too soft."]}, "run_times": {"this_property": ["r²SCAN+rVV10 single point, 251 runs: from 8 s (30 atoms, 64 k-points) to 45 s (150 atoms, 8 k-points) on 16 vCPUs (AMD EPYC), summing to 97 min.", "r²SCAN DFPT permittivity and Born charges with their ground state (30 atoms, 40 k-points, further k-points of its own for the field's response): 23 s on 16 vCPUs (AMD EPYC).", "phonopy, phonon spectrum and thermal properties from given force constants (30 atoms): 10 s on 4 vCPUs (AMD EPYC).", "phonopy, phonon density of states from given force constants (30 atoms): 4 s on 4 vCPUs (AMD EPYC).", "phonopy, phonon dispersion from given force constants (30 atoms): 2 s on 4 vCPUs (AMD EPYC).", "Together these used 26 vCPU-hours."]}}